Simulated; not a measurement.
{"formula": "Hf2NiSi2", "space_group": "C2/m", "property": "electric field gradients and quadrupole couplings", "method": {"name": "r²SCAN", "program": "our DFT code", "known_error": "In our tests on 74 crystals, 83 quadrupole couplings of various elements lay typically 10% from the measured ones, and within 25% four times in five, though small ones can be far off."}, "notes": ["The gradients are for atoms at rest. Vzz is the tensor's principal value of largest size. A coupling is the size of eQVzz/h, for the isotope's tabulated quadrupole moment Q (Stone, IAEA, INDC(NDS)-0833, 2021). A site's number counts its element's sites in the structure's order.", "Spin–orbit coupling is left out, which can move the gradients at and beside Hf. In our tests it moved some heavy elements' by next to nothing, and Bi's in Bi₂Se₃ by over half.", "The gradient at Ni is less sure than the known error says. In our repeats of gradients over 0.3 × 10²¹ V/m² that passed our other checks, our DFT code's and VASP's sizes differed by over a quarter at 17 of 48 sites of Ni and 12 of 44 of Ir, against 4% of all others."], "caution": "Some of these results are doubtful; see the notes after them.", "structure": {"cell": {"a": 9.665, "b": 3.855, "c": 9.386, "beta": 117.85}, "sites": [["Hf", "4i", 0.0028, 0, 0.1761], ["Hf", "4i", 0.1894, 0, 0.6026], ["Ni", "4i", 0.2811, 0, 0.1478], ["Si", "4i", 0.3542, 0, 0.9358], ["Si", "4i", 0.4809, 0, 0.6184]], "relaxed_in": "r²SCAN", "starting_structure": "a calculated one, made by putting other elements into a structure from the Materials Project or the Crystallography Open Database and relaxing it with the learned potential PET-OMat"}, "values": {"sites": {"Hf1": {"Vzz_1e21_V_per_m2": -6.02, "asymmetry": 0.48, "Vzz_axis": "at 58° to its shortest bond (to Si)", "isotope": "177Hf", "quadrupole_coupling_size_MHz": 491, "highest_NQR_line_MHz": 103}, "Hf2": {"Vzz_1e21_V_per_m2": 9.33, "asymmetry": 0.44, "Vzz_axis": "along b", "isotope": "177Hf", "quadrupole_coupling_size_MHz": 760, "highest_NQR_line_MHz": 160}, "Ni": {"Vzz_1e21_V_per_m2": 2.25, "asymmetry": 0.25, "isotope": "61Ni", "quadrupole_coupling_size_MHz": 8.8, "highest_NQR_line_MHz": 4.44}, "Si1": {"Vzz_1e21_V_per_m2": 3.33, "asymmetry": 0.36}, "Si2": {"Vzz_1e21_V_per_m2": 2.22, "asymmetry": 0.18}}}, "ground_state": {"method": "r²SCAN", "program": "our DFT code", "energy_above_hull_meV_per_atom": 0, "magnetic_order": "none"}, "notes_on_the_results": {"notes": ["At Ni, Si1 and Si2, a coarser mesh of k-points may change the gradient by up to a quarter, or by 0.04 × 10²¹ V/m² where it is small."]}, "run_times": {"this_property": ["Our DFT code, r²SCAN single point with electric field gradients, 2 runs (10 atoms): 27 s (1,200 k-points) and 31 s (3,024 k-points) on 16 vCPUs (AMD EPYC)."]}}